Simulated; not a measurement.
{"step": "Zn(C2H5)* + H* → Zn* + C2H6*", "covered_by": "O*, 12 in the cell, or 11.8 a nm²", "face": "Ru(0001)", "about": "Part of a network of reactions for the thermal atomic layer deposition of Ru on itself. The slab was cut from the crystal at rev-vdW-DF2's lattice (a = 2.711, c = 4.276 Å), and is 6.4 Å thick, with its lowest 50% of atoms held. In rev-vdW-DF2's tests of this slab with Cl, CO and an adatom, a finer k-mesh than the energies' moved an energy of adsorption by up to 0.01 eV (0.5%), a wider cell (where the site was the same) by 0.01 eV (0.6%), and more held layers by 0.07 eV (3.3%), where the percentages are of those energies' mean size.", "method": "Plane-wave PAW DFT in our DFT code. rev-vdW-DF2 made the structures and vibrations, from starts that learned potentials proposed, and r²SCAN+rVV10, optB88-vdW and RPBE are single points on those structures. optB88-vdW is close kin to rev-vdW-DF2, so their agreement shows little. RPBE has no dispersion, so it binds large fragments too weakly, to the slab and to each other. A star marks what is adsorbed. Energies are electronic, with no zero-point energy unless they say so. PET-MAD ran with D3 dispersion. The slab is Ru64, with its lowest 32 atoms held, in a cell of 1.02 nm² by 25 Å, with a dipole correction. Its k-mesh is 2×2 shifted for structures and 3×3 shifted for energies, which are extrapolated from a Gaussian smearing of 0.2 eV. Each energy had a search for lower electronic states. rev-vdW-DF2's also tested for a magnet, and the other methods have spin only where it found one. In a bond or a structure the slab's atoms are marked (s) and the layer's (l), and z is from the slab's highest atom under the layer alone. Atoms count as bonded within 1.22 times the sum of their covalent radii plus 0.1 Å, and hollows of different stacking aren't told apart. Wavenumbers are with the slab held still, so by the reduced mass the stretch of a bond to one of its atoms is too low, by up to about half where that atom is much the lighter. The layer is held still too, so the stretch of a heavy atom's bond to one of its light atoms can be several times too low. The layer's copies are spectators, and whatever the equation names is added to them. Every structure has that same count, which stay whole on the slab but are arranged anew, and its energy is taken against the layer alone, as its own search arranged it, which needn't be the lowest way. What is added can squeeze the spectators into the rest of a small cell, which can cost more than on a wide face at this coverage. Only a metal atom that is added, bare or in a complex, may bond to spectators, and not if one of its ligands is their like. Any other bond to one counts as another species, and so as another step. Whether such a layer would form, or last at a process's temperature, isn't tested here. Each reactant and product is at its lowest found, in a cell of its own with the whole layer.", "the_layer_alone_in_rev-vdW-DF2": {"copies_by_their_bonds": {"O to 3 Ru": 12}}, "search": "The learned potential PET-MAD began 18 scans and 40 guesses with the bonds half made, tried tops in 112 further arrangements of the spectators, and refined the lowest. DFT tried 3 of its lowest paths, and a lower one may exist. Moves between sites, of the spectators too, are taken to be faster than the step.", "known_errors": ["Against 15 barriers of small molecules on Ru, Rh, Ir and NiAl, derived from measurements (three are those of functionals that match molecular beams, one of them RPBE), the mean absolute error was 0.41 eV (46% of the mean size) in rev-vdW-DF2, 0.50 (55%) in r²SCAN+rVV10, 0.35 (39%) in optB88-vdW and 0.16 (18%) in RPBE. On average rev-vdW-DF2 put the 7 from the gas 0.56 eV (77%) too low, the 5 splittings on the surface 0.29 eV (31%) too low and the 3 recombinations 0.28 eV (22%) too high. In rev-vdW-DF2, 29 differences between them of over 0.2 eV (0.87 on average) were 58% off, and 86% had the right sign. So rev-vdW-DF2 missed our pass mark (0.2 eV and 25%, with differences under 50% off and 85% right in sign). RPBE met it. Trends between faces are barely tested. No measured case had a halogen, a precursor or a large ligand, or was on Mo or a silicide.", "In all 26 whole reactions that were checked against tabulated enthalpies (of metal halides, carbonyls and RuO₄), all four methods put the way from the gaseous precursor to the film too far uphill, by a mean 1.6 to 1.9 eV a molecule (47% to 57% of the mean size). Their spread doesn't show this error, and how it's shared among the steps is unknown.", "That check is of clean faces. Among spectators only two values were checked, water's binding among O on Ru and CO's barrier to burning among O on Rh (with 0.44 of a layer, against the measured 0.5), and the mean absolute error was 0.18 eV (20% of the mean size) in rev-vdW-DF2, 0.33 (37%) in r²SCAN+rVV10, 0.18 (21%) in optB88-vdW and 0.27 (30%) in RPBE. These are too few for a pass.", "A lower arrangement may exist. A fragment that is no step's reactant has seldom had such a start.", "Of 161 random states and tops on covered faces, a search twice as long from another seed found one lower by over 0.1 eV for 29 (18%), by 1.12 eV at most, and only a higher one for 25. It found one for 1 of the 2 that had none.", "In 14 random cases with no spin in the narrower cells, VASP's r²SCAN+rVV10 gave the saddles' heights over their two ends within 0.008 eV of this program's on average (1.0% of their mean size), and 0.04 eV at worst."], "outcome": "The top is a saddle that was converged on DFT's forces, with a negative curvature along its mode. DFT relaxations from its two sides gave the structures before and after it. Those could stop at 0.05 eV/Å, so either may be a shelf and no true minimum. It's the highest point of a path of several stages, not all of which DFT followed.", "top_above_the_reactants_eV": {"covered": {"rev-vdW-DF2": 1.43, "r²SCAN+rVV10": 1.45, "optB88-vdW": 1.45, "RPBE": 1.58, "range": "0.15 eV, 10% of their mean size (0.02 eV without RPBE)"}, "clean": {"rev-vdW-DF2": 1.32, "r²SCAN+rVV10": 1.35, "optB88-vdW": 1.35, "RPBE": 1.58}}, "top_above_the_products_eV": {"covered": {"rev-vdW-DF2": 1.26, "r²SCAN+rVV10": 1.05, "optB88-vdW": 1.39, "RPBE": 1.45, "range": "0.40 eV, 31% of their mean size (0.34 eV without RPBE)"}, "clean": {"rev-vdW-DF2": 1.42, "r²SCAN+rVV10": 1.37, "optB88-vdW": 1.51, "RPBE": 1.5}}, "reaction_energy_eV": {"covered": {"rev-vdW-DF2": 0.17, "r²SCAN+rVV10": 0.4, "optB88-vdW": 0.07, "RPBE": 0.13, "range": "0.33 eV, 171% of their mean size (0.33 eV without RPBE)", "signs": "agree"}, "clean": {"rev-vdW-DF2": -0.11, "r²SCAN+rVV10": -0.02, "optB88-vdW": -0.17, "RPBE": 0.08}}, "rates": {"about": "By transition-state theory, at kT/h over the highest in free energy of the top and the two sides, with no tunnelling, diffusion or count of equivalent paths. Where two fragments meet, a constant is per site, and is to be multiplied by both coverages. The adsorbate's atoms vibrate harmonically on a rigid slab, with imaginary modes and those under 50 cm⁻¹ raised to that, which understates the entropy of what is loosely bound. They leave out the layer's own vibrations and the entropy of its arrangements.", "°C": [200, 300, 400], "forward": {"rev-vdW-DF2_zero_point_change_to_the_top_eV": -0.06, "rev-vdW-DF2_prefactor_over_the_top_at_300_°C_per_s": "2.5e+12", "log10_rate_constant_per_s": {"rev-vdW-DF2": [-2.3, 0.3, 2.2], "r²SCAN+rVV10": [-2.5, 0.2, 2.0], "optB88-vdW": [-2.5, 0.2, 2.0], "RPBE": [-3.8, -0.9, 1.1], "range": [1.5, 1.2, 1.1], "range_without_RPBE": [0.2, 0.1, 0.2]}}, "backward": {"rev-vdW-DF2_zero_point_change_to_the_top_eV": -0.17, "rev-vdW-DF2_prefactor_over_the_top_at_300_°C_per_s": "1.3e+11", "log10_rate_constant_per_s": {"rev-vdW-DF2": [-0.5, 1.5, 3.0], "r²SCAN+rVV10": [1.7, 3.4, 4.5], "optB88-vdW": [-1.9, 0.4, 2.0], "RPBE": [-2.5, -0.1, 1.6], "range": [4.2, 3.5, 2.9], "range_without_RPBE": [3.6, 3.0, 2.5]}}}, "in_rev-vdW-DF2": {"apart": {"Zn(C2H5)*": "Zn to 3 Ru", "H*": "H to 3 Ru", "Zn*": "Zn to 3 Ru", "C2H6*": "it lies clear of the slab"}, "along_the_path": {"before": {"eV_against_the_top_on_the_structures_mesh": -1.12, "parting_Zn1–C2_Å": 1.96, "forming_C2–H9_Å": 3.43, "bonded": "Zn to 3 Ru; H to 1 Ru"}, "top": {"eV_against_the_top_on_the_structures_mesh": 0.0, "parting_Zn1–C2_Å": 2.14, "forming_C2–H9_Å": 1.65, "bonded": "Zn to 3 Ru; H to 1 Ru"}, "after": {"eV_against_the_top_on_the_structures_mesh": -1.32, "parting_Zn1–C2_Å": 2.56, "forming_C2–H9_Å": 1.11, "bonded": "Zn to 3 Ru"}}, "at_the_top": {"bonds_to_the_slab_Å": {"Zn1–Ru(s)": [2.55, 2.59, 2.61], "H9–Ru(s)": [1.9]}, "own_bonds_Å": {"Zn1–C2": 2.14, "C2–H3": 1.1, "C2–H4": 1.11, "C2–C5": 1.51, "C5–H6": 1.1, "C5–H7": 1.1, "C5–H8": 1.1, "Zn1–H9": 1.76}, "bader_charge_e": 0.54, "bader_charges_e": {"Zn1": 0.59, "C2": -0.25, "H3": 0.08, "H4": 0.03, "C5": 0.04, "H6": 0.01, "H7": 0.01, "H8": 0.04, "H9": -0.02}, "work_function_eV": {"the_layer_alone": 6.48, "with_it": 5.21}, "wavenumbers_cm-1": "1182i 41 70 73 90 146 168 195 239 356 645 646 867 945 1023 1083 1175 1269 1372 1404 1433 1435 2854 2932 2993 3008 3031", "to_the_nearest_spectators_Å": ["H8–O(l) 2.52", "H3–O(l) 2.55", "H8–O(l) 2.99"], "structure_Å": "Zn1 0.00 0.00 1.98; C2 1.54 0.50 3.38; H3 2.53 0.05 3.22; H4 0.98 -0.21 4.02; C5 1.56 1.92 3.91; H6 1.97 1.93 4.93; H7 0.55 2.37 3.95; H8 2.18 2.57 3.29; H9 1.60 0.71 1.74; Ru(s) 1.31 0.72 -0.13; Ru(s) -1.37 0.67 -0.06; Ru(s) -0.08 -1.58 -0.09; O(l) 1.29 3.72 1.23; O(l) 3.89 -0.78 1.23; O(l) 3.95 3.80 1.21"}}, "doubts": ["Some of these results are doubtful; see the notes after them."], "notes_on_the_results": {"doubts": ["Past the top the new bond has formed, but the products are still joined. DFT didn't follow the rest of the way, so the barrier may be too low."]}, "run_times": ["a search for a fragment's layers with the learned potential PET-MAD (82 atoms): 707 s on 16 vCPUs (AMD EPYC).", "anneals by molecular dynamics, and relaxations with a learned potential, and not DFT (76 atoms): 113 s on one shared H100.", "relaxations with a learned potential, and not DFT (76 atoms): 1 s on one shared H100.", "rev-vdW-DF2 relaxation of a slab in our DFT code, 4 runs (76 atoms): 34 to 38 s each on 16 vCPUs (AMD EPYC).", "rev-vdW-DF2 single point on a slab in our DFT code, with a search for lower electronic states, 4 runs (76 to 85 atoms): 18 to 543 s each on 16 vCPUs (AMD EPYC, Intel Xeon).", "a search for a fragment's poses with the learned potential PET-MAD (72 atoms): 352 s on 16 vCPUs (AMD EPYC).", "a search for a step's saddles with the learned potential PET-MAD, 2 runs (73 to 85 atoms): 2,435 to 3,036 s each on 16 vCPUs (Intel Xeon).", "a search for a fragment's poses among spectators with the learned potential PET-MAD (84 atoms): 470 s on 16 vCPUs (Intel Xeon).", "rev-vdW-DF2 search for a saddle and its ends in our DFT code, with the learned potential PET-MAD choosing the steps (85 atoms): 1,860 s on 16 vCPUs (Intel Xeon).", "r²SCAN+rVV10 single point on a slab in our DFT code, with a search for lower electronic states, 2 runs (76 to 85 atoms): 155 to 429 s each on 16 vCPUs (AMD EPYC, Intel Xeon).", "optB88-vdW single point on a slab in our DFT code, with a search for lower electronic states, 2 runs (76 to 85 atoms): 57 to 84 s each on 16 vCPUs (AMD EPYC, Intel Xeon).", "RPBE single point on a slab in our DFT code, with a search for lower electronic states, 2 runs (76 to 85 atoms): 37 to 59 s each on 16 vCPUs (AMD EPYC).", "rev-vdW-DF2 force constants of an adsorbate by finite differences in our DFT code, 2 runs (85 atoms): 828 to 999 s each on 16 vCPUs (Intel Xeon)."]}